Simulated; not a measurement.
{"formula": "Ho2O3", "space_group": "C2/m", "property": "orbital make-up of the electronic states", "method": {"name": "r²SCAN, with Löwdin's projections of the states", "program": "our DFT code", "known_error": "In our tests on 61 crystals, our DFT code and VASP agreed within 0.05 eV on a centre and 1 point on a share nine times in ten, but another choice of orbitals often changes a share by 10 to 60% of itself, and typically moves a centre by 0.1 eV, or by 0.3 for an early metal's d and 0.7 for a metal's p."}, "notes": ["Our DFT code projects the states on free atoms' orbitals, made orthogonal by Löwdin's method, and our own script averages over energy, so counts and shares are approximate.", "A shell's centre is the mean energy of the middle 80% of its filled states, over all its element's atoms, and its marks are the means around their 10% and 90% points. Its count includes its share of the bonds, so a formally empty shell has one too.", "What a shell has below the lowest energy that is counted, as in the 2s bands of N, O and F, is left out, so its count can be short.", "Energies are from the valence-band top, and states are counted down to −12 eV. A shell may have gaps between its marks, so its centre is a mean and needn't be a level. Weight in a distant band can pull a mark far out, and the centre too.", "The shares of the highest filled and the lowest empty state are means over any states that are degenerate with them. Those within 0.3 eV can differ, since a flatter band nearby can outweigh that state.", "The rest of the states lies in shells that aren't named, such as most elements' outer s, or in no orbital, as between the atoms. Most metals' empty p shells aren't projected on, so their neighbours' counts and shares take in part of that weight.", "The d shell of Ho is wide enough to take in part of the neighbours' states, so its weight in the filled states can be too high.", "The remaining notes are on the crystal's structure and ground state.", "A real form can lie above another if it is made at high pressure or temperature. DFT can also misrank two forms, as r²SCAN puts rutile above anatase, and hcp Co above bcc.", "Ho is calculated as trivalent, with its 4f electrons held in the core, so their moment and levels are left out. Its PAW file is pslibrary's, regenerated with an added f projector that was set by agreement with VASP.", "The gap in r²SCAN is usually too narrow, but the 4f levels that are left out, above all Pr's and Tb's, can really lie inside a wide gap, and make the real one narrower still."], "caution": "The crystal's structure or ground state is in some doubt; see the notes after the results.", "structure": {"cell": {"a": 13.844, "b": 3.458, "c": 8.539, "beta": 100.11}, "sites": [["Ho", "4i", 0.1351, 0, 0.4868], ["Ho", "4i", 0.1908, 0, 0.1373], ["Ho", "4i", 0.4671, 0, 0.1866], ["O", "2a", 0, 0, 0], ["O", "4i", 0.029, 0, 0.6565], ["O", "4i", 0.2935, 0, 0.3767], ["O", "4i", 0.3253, 0, 0.0303], ["O", "4i", 0.3722, 0, 0.7178]], "relaxed_in": "r²SCAN", "starting_structure": "a calculated one from the Materials Project"}, "values": {"filled_shells": {"Ho 5d": {"electrons_per_atom": 1.2, "centre_eV": -2.21, "lower_mark_eV": -3.3, "upper_mark_eV": -0.9}, "O 2p": {"electrons_per_atom": 4.9, "centre_eV": -1.57, "lower_mark_eV": -3.0, "upper_mark_eV": -0.4}}, "shares_within_0.3_eV_of_the_valence_band_top_percent": {"O 2p": 94, "Ho 5d": 3, "the rest": 3}, "shares_within_0.3_eV_of_the_conduction_band_bottom_percent": {"Ho 5d": 78, "O 2p": 14, "the rest": 8}, "shares_of_the_highest_filled_state_percent": {"O 2p": 96, "Ho 5d": 2, "the rest": 2}, "shares_of_the_lowest_empty_state_percent": {"Ho 5d": 76, "O 2p": 14, "the rest": 10}}, "ground_state": {"method": "r²SCAN", "program": "our DFT code", "energy_above_hull_meV_per_atom": 31, "magnetic_order_without_4f_moments": "none"}, "notes_on_the_results": {"notes": ["The remaining notes are on the crystal's structure and ground state.", "The crystal lies 31 meV per atom above another structure of this formula, a measured one (COD 2101512) in space group Ia-3."]}, "run_times": {"this_property": ["Our DFT code, r²SCAN single point with density of states (15 atoms, 192 k-points, 2,023-point k-mesh for the density of states): 45 s on 16 vCPUs (AMD EPYC)."]}}